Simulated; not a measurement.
{"formula": "ZnSnSb2", "space_group": "I-42d", "property": "relaxed structure and ground state", "method": {"name": "B3LYP", "program": "dft", "in_general": "The crystal is relaxed with density functional theory in a plane-wave PAW code, using B3LYP, a hybrid functional that was fitted to molecules, with a fifth of exact exchange, with spin. DFT starts from a learned potential's guess (PET-MAD or PET-OMat) where that lies near the starting structure, and from the starting structure too where the guess goes far. A few collinear magnetic orders are tried wherever a moment survives, and the relaxation keeps the starting symmetry unless such an order lowers it. All this is at 0 K, for perfectly ordered crystals, without zero-point energy, spin–orbit coupling, a Hubbard U or long-range dispersion forces. Here r²SCAN relaxes each crystal first and searches its magnetic orders. B3LYP then relaxes it again on a coarser k-mesh, and its energy is corrected to the usual mesh by the change that r²SCAN shows between the two. In HSE06, where we tested it, that leaves an error of about 2 meV per atom in an insulator, and up to 20 in a metal. Where both functionals give a crystal no moments and a gap of over 0.15 eV, and r²SCAN shows that the coarser mesh displaces its structure, that is corrected in the same way."}, "caution": "Some of these results are doubtful; see the notes after them.", "values": {"volume_Å3_per_atom": 33.34, "density_g_per_cm3": 5.32, "magnetic_order": "none"}, "structure": {"cell": {"a": 6.431, "c": 12.897}, "sites": [["Zn", "4a", 0, 0, 0], ["Sn", "4b", 0, 0, 0.5], ["Sb", "8d", 0.2284, 0.25, 0.125]], "relaxed_in": "B3LYP", "starting_structure": "a calculated one from the Materials Project", "before_relaxation": {"space_group": "I-42d", "cell": {"a": 6.312, "c": 12.686}, "sites": [["Zn", "4a", 0, 0, 0], ["Sn", "4b", 0, 0, 0.5], ["Sb", "8d", 0.2242, 0.25, 0.125]]}}, "notes_on_the_results": {"notes": ["Relaxed ZnSnSb₂: space group I-42d, 8 atoms in the primitive cell, 33.34 Å³ per atom, 5.32 g/cm³", "Neighbours: Zn has 4 Sb at 2.71 Å [tetrahedron]. Sn has 4 Sb at 2.87 Å [tetrahedron]. Sb has 2 Zn at 2.71 Å and 2 Sn at 2.87 Å.", "Elemental Sb couldn't be calculated in B3LYP, so there is no formation energy.", "Magnetism: no moments.", "r²SCAN had relaxed the crystal to 31.54 Å³ per atom.", "Band gap (B3LYP): not settled. The run ends with no gap, but an unscreened hybrid keeps a slight overlap of bands that its start had, so a gap of a few tenths of an eV isn't ruled out."]}, "run_times": {"this_calculation": ["r²SCAN single point, 11 runs (8 atoms): from 3 s (75 k-points, light settings) to 23 s (8×8×8 k-mesh) on 4 vCPUs, summing to 2.3 min.", "r²SCAN relaxation (8 atoms, 75 k-points, 4 steps): 44 s on 4 vCPUs (Intel Xeon Platinum 8488C).", "B3LYP relaxation, 2 runs (8 atoms, 5 steps): 2.8 min (4×4×4 k-mesh) and 3.2 min (32 k-points) on 16 vCPUs.", "r²SCAN single point with band energies, 2 runs (8 atoms, 200 k-points): 10 s (bands at 90 k-points) and 28 s (bands at 278 k-points) on 16 vCPUs (AMD EPYC).", "r²SCAN single point with band energies, 2 runs (8 atoms, 200 k-points): 13 s (bands at 4 k-points) and 14 s (bands at 5 k-points) on 4 vCPUs (AMD EPYC).", "B3LYP single point (8 atoms, 75 k-points): 45 s on 16 vCPUs (AMD EPYC).", "B3LYP single point with band energies, 3 runs (8 atoms, 75 k-points): from 81 s (bands at 2 k-points) to 3.2 min (bands at 11 k-points) on 16 vCPUs (AMD EPYC), summing to 6.6 min.", "Together these used 4.0 vCPU-hours."]}}